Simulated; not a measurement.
{"material": "amorphous SiO₂/largely crystalline HfO₂ with an oxide layer of 50% Ge and 50% Lu", "family": "dipole layers between amorphous silica and largely crystalline hafnia", "design": {"dopant": "Ge", "codopant": "Lu", "share": 50}, "added_cations_1e14_per_cm2": {"Ge": 3.63, "Lu": 3.63}, "method": "Learned potentials made this structure. NEP89 quenched the two films, and PET-MAD relaxed them, and then, with every mass set to 25 u, melted the middle of the stack at 5000 K, held it at 3200 K for 4.5 ps, cooled it to 1400 K in 9 ps and then to 100 K, and relaxed it. r²SCAN at 500 eV (PAW, Γ point, dipole correction) then relaxed it for up to 12 steps, towards 0.12 eV/Å. Atoms tagged 0 stayed where the potentials put them, and those tagged 2 moved as one body. The undoped stacks' and crystalline oxides' values were calculated beforehand in the DFT code, with the same PAW files. A threshold shift is the vacuum step of a blank, which is the same stack with a layer of HfO₂, less this stack's.", "check_against_measurements": "This method missed its check: for six elements, differences between mean shifts were 0.32 V off, where 0.25 was allowed and predicting no change gives 0.44. That supports a large change's direction, and not its size. The other quantities are unchecked. No measured shift was compared for Ge. No measured shift was compared for Lu.", "limits": "There is no silicon channel, gate metal or fixed charge, and the layer was put at the interface by hand. The potentials have no explicit long-range electrostatics. PET-MAD's energies favour large dipoles more than r²SCAN's do, so it probably exaggerates differences between layers. The slab's free faces can set its gap. The melt's height is fixed by an assumed volume for each oxide, which the added thickness mostly repeats.", "note": "This is one small glass. Its step scatters from glass to glass by 0.6 to 1.2 V, depending on the layer, so only the mean of many is a prediction. A state's shares are as the DFT code divides it among the atoms, and another division would give other shares.", "zero_of_the_shifts": "The blank only adds HfO₂ to HfO₂, which should shift nothing, yet its vacuum step lies 0.26 ± 0.05 V from that of the stack with no layer, for an unknown cause. So the zero of these shifts is unsure by about that much, and those from the blank were mostly more negative than the measured ones. This layer's mean shift is negative from the blank and positive from the stack with no layer, so the calculation doesn't show which way it moves a threshold.", "threshold_shift_of_all_cells_V": {"mean": -0.124, "standard_error": 0.075, "cells": 124, "mean_from_the_stack_with_no_layer": 0.142}, "r2SCAN": {"vacuum_step_hafnia_less_silica_eV": -1.444, "slab_gap_eV": 4.255, "highest_filled_state_shares": {"Si": 0.0, "O": 0.93, "Hf": 0.03, "Ge": 0.0, "Lu": 0.04}, "lowest_empty_state_shares": {"Si": 0.01, "O": 0.57, "Hf": 0.2, "Ge": 0.17, "Lu": 0.05}, "threshold_shift_V": -0.958, "largest_force_left_eV_per_angstrom": 0.098, "dopants": {"Ge": {"effective_coordination_number": 4.49, "oxygen_bond_angstrom": 1.812, "share_of_its_oxygens_on_Si": 0.06, "share_of_its_oxygens_on_Hf": 0.76}, "Lu": {"effective_coordination_number": 5.59, "oxygen_bond_angstrom": 2.262, "share_of_its_oxygens_on_Si": 0.1, "share_of_its_oxygens_on_Hf": 0.85}}, "Si_O_Si_bridges": 45, "oxygens_on_one_Si": 6, "O_O_bonds": 0}, "structure_from_the_learned_potentials": {"cell_angstrom": [10.5, 10.5, 29.0], "elements": "Si O O O O O Si Si Si O O Si O O O O Si O Si O O Si Si O O O Si O O Si O O Si Si O Si O Si O O Si Si Si O O O O O Si O O O O O O O O O Si O O O Si O Si O Si O O O Si O Hf Hf Hf O O O O O O O O O O O O Hf Hf Hf O O Hf Hf Hf O Hf Hf O Hf Hf O O O O O Hf O O O Hf Hf O Hf O O O Hf O Hf O O O O O O O O Hf O O O O O O Hf Hf Hf O Hf O O O O O O O Ge O Lu O Lu Ge O O O O O Ge Ge O O O Lu O Lu", "tags": "1110001011101001010110000001010001111000110010010101001010110110100101012222112221122111111211222121212111221111211122122111122222122121222111221111111111111111111111", "positions_angstrom": [[9.492, 4.679, 11.397], [9.05, 5.098, 9.903], [4.142, 9.194, 12.106], [1.648, 9.165, 5.696], [3.771, 7.743, 5.318], [7.476, 1.032, 5.959], [5.14, 10.419, 11.829], [8.667, 5.42, 8.372], [7.208, 6.532, 12.283], [1.558, 2.658, 11.455], [5.74, 3.624, 11.217], [5.131, 8.196, 6.105], [7.657, 3.33, 15.17], [7.151, 5.95, 8.252], [3.136, 3.356, 7.261], [7.747, 7.575, 11.172], [9.757, 3.975, 6.35], [8.4, 5.388, 12.396], [4.71, 3.02, 7.233], [4.624, 1.332, 11.169], [1.97, 4.299, 9.463], [0.182, 9.459, 6.312], [2.316, 7.725, 6.014], [6.136, 0.165, 7.981], [9.752, 8.157, 5.974], [8.655, 4.036, 7.538], [6.038, 0.501, 6.421], [1.834, 9.474, 11.218], [9.465, 2.635, 5.544], [1.91, 4.215, 11.099], [4.958, 1.707, 6.295], [1.26, 6.576, 5.595], [10.224, 6.617, 6.159], [2.982, 8.325, 11.418], [5.65, 0.113, 13.409], [5.579, 2.347, 10.273], [6.917, 7.338, 13.718], [5.891, 5.716, 7.263], [1.317, 1.88, 8.563], [0.708, 3.971, 7.067], [6.865, 0.046, 9.441], [4.936, 4.65, 12.19], [0.189, 0.71, 8.721], [9.818, 6.382, 7.731], [9.991, 8.797, 11.639], [0.458, 9.828, 7.888], [9.933, 0.17, 5.596], [6.99, 1.57, 10.015], [9.016, 1.282, 6.312], [5.231, 4.441, 13.766], [6.062, 6.858, 6.089], [10.373, 0.813, 10.287], [9.345, 1.273, 7.933], [4.539, 5.926, 8.155], [3.44, 7.622, 10.013], [2.402, 7.455, 7.624], [0.588, 5.072, 11.597], [9.585, 5.311, 5.421], [0.128, 1.891, 11.497], [3.342, 4.627, 11.757], [4.741, 8.423, 7.676], [7.885, 9.943, 12.359], [0.642, 9.73, 12.298], [5.104, 2.772, 8.777], [8.458, 9.031, 11.161], [5.697, 9.625, 5.598], [1.774, 3.389, 8.132], [9.479, 3.04, 11.61], [5.662, 4.224, 6.663], [5.726, 6.042, 11.834], [3.788, 7.325, 8.431], [8.25, 9.692, 9.659], [4.381, 4.417, 23.242], [7.881, 9.67, 23.26], [6.131, 1.753, 22.146], [7.881, 0.638, 21.868], [4.309, 1.86, 18.43], [2.684, 0.939, 16.239], [6.132, 8.375, 23.63], [4.382, 3.164, 21.657], [7.885, 8.419, 21.675], [7.971, 6.868, 18.134], [4.886, 7.204, 17.822], [6.129, 5.564, 23.675], [6.128, 0.318, 23.682], [0.658, 6.929, 18.154], [6.04, 9.641, 19.749], [4.568, 0.182, 15.276], [4.338, 8.475, 19.461], [7.881, 3.254, 19.56], [6.162, 7.132, 19.949], [4.381, 0.637, 21.86], [0.259, 9.557, 15.678], [9.643, 0.667, 18.273], [4.38, 9.671, 23.257], [0.88, 0.638, 21.861], [0.881, 4.418, 23.248], [7.361, 9.252, 14.154], [4.383, 8.416, 21.674], [5.982, 0.64, 18.269], [7.879, 4.417, 23.246], [10.019, 4.946, 17.053], [2.631, 0.321, 23.678], [8.374, 2.378, 17.845], [3.597, 8.859, 14.952], [2.193, 4.521, 18.795], [2.632, 7.007, 22.155], [9.627, 3.125, 23.621], [3.217, 6.293, 15.171], [1.284, 3.521, 15.536], [0.828, 3.32, 19.581], [0.935, 8.442, 19.518], [9.634, 8.377, 23.631], [7.878, 8.641, 19.562], [9.925, 0.86, 16.177], [1.068, 7.56, 15.586], [7.882, 5.892, 21.862], [9.63, 1.756, 22.15], [9.546, 4.584, 19.564], [9.632, 7.008, 22.156], [2.633, 5.566, 23.675], [2.585, 9.747, 19.681], [0.788, 9.725, 17.729], [9.696, 9.682, 19.733], [2.486, 2.112, 20.063], [2.632, 3.125, 23.613], [0.876, 3.165, 21.664], [9.632, 0.32, 23.682], [2.631, 1.754, 22.144], [7.88, 3.165, 21.66], [2.691, 7.287, 20.022], [9.631, 5.565, 23.676], [0.882, 5.89, 21.861], [4.072, 2.14, 14.532], [0.881, 8.416, 21.674], [2.633, 0.744, 18.36], [0.881, 9.672, 23.256], [6.132, 7.008, 22.154], [6.13, 3.123, 23.615], [5.764, 3.532, 15.462], [9.573, 1.974, 20.036], [0.194, 0.775, 12.676], [4.382, 5.89, 21.857], [2.631, 8.378, 23.628], [0.861, 1.934, 18.143], [6.411, 1.901, 19.914], [5.922, 9.785, 10.533], [2.811, 2.674, 15.674], [3.803, 3.822, 16.601], [1.735, 5.495, 16.699], [6.126, 5.404, 16.517], [5.112, 7.176, 15.598], [2.368, 7.696, 14.368], [9.008, 9.001, 15.145], [6.237, 4.524, 19.086], [4.328, 9.927, 17.812], [6.038, 9.203, 15.638], [2.514, 7.302, 12.614], [6.276, 6.104, 18.243], [9.64, 6.035, 18.474], [5.846, 1.406, 16.324], [7.845, 10.133, 18.078], [9.576, 7.208, 20.019], [9.487, 3.048, 16.045], [1.149, 9.321, 13.805], [4.11, 3.63, 19.427]]}, "structure_after_r2SCAN": {"cell_angstrom": [10.5, 10.5, 29.0], "elements": "Si O O O O O Si Si Si O O Si O O O O Si O Si O O Si Si O O O Si O O Si O O Si Si O Si O Si O O Si Si Si O O O O O Si O O O O O O O O O Si O O O Si O Si O Si O O O Si O Hf Hf Hf O O O O O O O O O O O O Hf Hf Hf O O Hf Hf Hf O Hf Hf O Hf Hf O O O O O Hf O O O Hf Hf O Hf O O O Hf O Hf O O O O O O O O Hf O O O O O O Hf Hf Hf O Hf O O O O O O O Ge O Lu O Lu Ge O O O O O Ge Ge O O O Lu O Lu", "tags": "1110001011101001010110000001010001111000110010010101001010110110100101012222112221122111111211222121212111221111211122122111122222122121222111221111111111111111111111", "positions_angstrom": [[9.451, 4.619, 11.378], [9.068, 5.048, 9.88], [4.03, 9.14, 12.04], [1.648, 9.165, 5.696], [3.771, 7.743, 5.318], [7.476, 1.032, 5.959], [5.075, 10.309, 11.714], [8.667, 5.42, 8.372], [7.136, 6.431, 12.078], [1.506, 2.62, 11.425], [5.679, 3.452, 11.275], [5.131, 8.196, 6.105], [7.486, 2.92, 14.67], [7.151, 5.95, 8.252], [3.136, 3.356, 7.261], [7.742, 7.446, 10.981], [9.757, 3.975, 6.35], [8.319, 5.31, 12.328], [4.71, 3.02, 7.233], [4.532, 1.19, 11.017], [1.909, 4.308, 9.455], [0.182, 9.459, 6.312], [2.316, 7.725, 6.014], [6.136, 0.165, 7.981], [9.752, 8.157, 5.974], [8.655, 4.036, 7.538], [6.038, 0.501, 6.421], [1.801, 9.513, 11.037], [9.465, 2.635, 5.544], [1.845, 4.182, 11.081], [4.958, 1.707, 6.295], [1.26, 6.576, 5.595], [10.224, 6.617, 6.159], [2.884, 8.319, 11.288], [5.636, -0.027, 13.255], [5.535, 2.248, 10.247], [6.759, 7.217, 13.476], [5.891, 5.716, 7.263], [1.317, 1.88, 8.563], [0.708, 3.971, 7.067], [6.846, -0.024, 9.422], [4.876, 4.6, 12.07], [0.189, 0.71, 8.721], [9.818, 6.382, 7.731], [10.004, 8.705, 11.389], [0.458, 9.828, 7.888], [9.933, 0.17, 5.596], [6.956, 1.478, 10.048], [9.016, 1.282, 6.312], [5.146, 4.535, 13.66], [6.062, 6.858, 6.089], [10.321, 0.793, 10.266], [9.345, 1.273, 7.933], [4.539, 5.926, 8.155], [3.452, 7.607, 9.967], [2.402, 7.455, 7.624], [0.532, 5.016, 11.625], [9.585, 5.311, 5.421], [0.081, 1.854, 11.481], [3.289, 4.578, 11.686], [4.741, 8.423, 7.676], [7.918, 9.741, 12.298], [0.578, 9.684, 12.099], [5.104, 2.772, 8.777], [8.443, 8.904, 11.036], [5.697, 9.625, 5.598], [1.774, 3.389, 8.132], [9.426, 2.987, 11.613], [5.662, 4.224, 6.663], [5.68, 5.928, 11.561], [3.788, 7.325, 8.431], [8.226, 9.626, 9.569], [4.139, 4.05, 22.731], [7.639, 9.302, 22.749], [5.888, 1.385, 21.634], [7.639, 0.27, 21.357], [4.088, 1.47, 18.058], [2.505, 0.675, 15.792], [5.89, 8.008, 23.119], [4.14, 2.796, 21.146], [7.642, 8.051, 21.164], [7.743, 6.539, 17.661], [4.657, 6.818, 17.34], [5.886, 5.197, 23.164], [5.885, -0.049, 23.17], [0.397, 6.625, 17.659], [5.797, 9.237, 19.263], [4.377, -0.163, 14.996], [4.087, 8.113, 18.946], [7.625, 2.923, 19.069], [5.936, 6.756, 19.463], [4.139, 0.269, 21.349], [0.075, 9.192, 15.344], [9.391, 0.344, 17.818], [4.138, 9.304, 22.746], [0.638, 0.27, 21.35], [0.638, 4.051, 22.737], [7.266, 9.078, 14.066], [4.141, 8.049, 21.163], [5.75, 0.268, 17.864], [7.637, 4.049, 22.735], [9.795, 4.616, 16.559], [2.388, -0.046, 23.167], [8.17, 2.085, 17.353], [3.463, 8.5, 14.655], [1.872, 4.221, 18.318], [2.39, 6.639, 21.644], [9.385, 2.758, 23.11], [3.025, 5.938, 14.779], [1.151, 3.243, 15.078], [0.547, 2.982, 19.081], [0.71, 8.102, 19.044], [9.392, 8.01, 23.12], [7.667, 8.288, 19.072], [9.646, 0.478, 15.71], [0.869, 7.208, 15.181], [7.639, 5.525, 21.351], [9.388, 1.388, 21.638], [9.275, 4.256, 19.066], [9.39, 6.641, 21.645], [2.39, 5.198, 23.164], [2.378, 9.396, 19.227], [0.628, 9.445, 17.322], [9.472, 9.334, 19.249], [2.197, 1.778, 19.545], [2.39, 2.758, 23.102], [0.634, 2.797, 21.153], [9.39, -0.047, 23.171], [2.389, 1.387, 21.633], [7.638, 2.798, 21.149], [2.454, 6.92, 19.502], [9.388, 5.198, 23.165], [0.64, 5.522, 21.35], [3.993, 1.958, 14.18], [0.639, 8.048, 21.163], [2.38, 0.403, 17.912], [0.638, 9.304, 22.745], [5.889, 6.64, 21.643], [5.887, 2.756, 23.104], [5.652, 3.188, 15.128], [9.334, 1.629, 19.537], [0.145, 0.702, 12.617], [4.14, 5.523, 21.346], [2.389, 8.01, 23.117], [0.596, 1.637, 17.606], [6.238, 1.511, 19.436], [5.901, 9.654, 10.469], [2.678, 2.416, 15.286], [3.621, 3.493, 16.356], [1.501, 5.184, 16.261], [6.015, 5.01, 16.156], [5.004, 6.725, 15.094], [2.222, 7.389, 14.073], [8.839, 8.474, 15.025], [5.976, 4.166, 18.662], [4.062, 9.602, 17.314], [5.829, 8.878, 15.399], [2.345, 7.187, 12.314], [6.054, 5.761, 17.833], [9.395, 5.702, 17.971], [5.68, 1.097, 15.974], [7.622, 9.811, 17.631], [9.343, 6.86, 19.528], [9.336, 2.682, 15.574], [1.045, 9.151, 13.562], [3.811, 3.332, 18.838]]}, "run_times": ["melt and quench of 2 cells with the learned potential PET-MAD, 64 runs (166 atoms): 2,081 to 5,269 s each on 4 vCPUs (AMD EPYC, Intel Xeon).", "r²SCAN relaxation, 128 runs (166 atoms): 111 to 739 s each on 16 vCPUs (AMD EPYC, Intel Xeon).", "HSE06 single point, 4 runs (166 atoms): 415 to 2,049 s each on 16 vCPUs (AMD EPYC, Intel Xeon)."]}